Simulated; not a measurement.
{"material": "AlN with Y on 16.7% of the cation sites, as a (0001) film at -1% biaxial strain", "series": ["AlN with 8 X on cation sites, in a cell of 48 formula units, as a film at -1% strain: the element X changes", "AlN with n Y on cation sites, in a cell of 48 formula units, as a film at -1% strain: the number n changes", "AlN with 8 Y on cation sites, in a cell of 48 formula units, as a film: the strain changes", "Wurtzites with 8 Y on cation sites, in a cell of 48 formula units, as a film at -1% strain: the host changes"], "method": "Plane-wave PAW DFT in our DFT code, with static nuclei, in a neutral periodic cell of 48 formula units, Al40Y8N48. Structures were searched with the learned potential PET-MAD, which also proposed the steps, and relaxed on r²SCAN+rVV10's forces at the k-point (¼, ¼, ¼). Values in r²SCAN, PBEsol and LDA are each relaxed again in that functional, on its own lattice, and HSE06's are single points on the r²SCAN+rVV10 structures. Energies, gaps and charges are taken on four k-points that include Γ, after a search for lower electronic states, which also tries spin in the main method, and in the others if the gap is narrow. A gap is between the last filled and the first empty level there, a defect's included. The smooth cutoff is centred at 570 eV, or 510 eV in HSE06. The film is a bulk cell with no surfaces, whose plane is held at this strain from the same composition's stress-free wurtzite phase (positive is tensile). Its height is free. The cations are in one fixed quasi-random arrangement. Coordinations are Hoppe's effective ones, with their weighted bond lengths. The dopants' and vacancies' sites aren't searched again in the reversed state, so it can differ in energy. Uniform reversal is a climbing elastic band on which the columns of atoms along c are held in step. The atoms are otherwise free. A barrier is its top over the starting state. That top wasn't tested for a second unstable direction, so a lower way may lie beside it. The polarisation is half the charge that a reversal moves along c, by Berry phases. Those phases, and the images' and the reversed state's energies, are at (¼, ¼, ¼). The steepest slope is the field along c at which the band's own path would run downhill throughout. Nothing is relaxed in a field, so it only estimates the intrinsic coercive field. Real films switch by nuclei and moving walls, at lower fields. The free path holds no atoms, and its barrier depends on the cell's size. It was searched with PET-MAD, on which its way between the saddles rests. The other methods have only the saddle that is highest in the main one.", "known_errors": ["The checks against measurements give mean differences, for r²SCAN+rVV10 unless another method is named. Our marks were set beforehand. A value's is in brackets, and changes between compositions or stresses have to be within 50% of their size, with 80% going the right way.", "The polarisation, against the remanent one of AlScN, AlBN, AlYN, AlGdN, GaScN and ZnMgO films: 7% off on 15 values (mark 10%); the changes are 37% off; 6 of 6 go the right way. This met our marks.", "The steepest slope of a uniform reversal's energy against its polarisation, in stress-free cells, against alloy films' coercive fields: 4.0 times as large on 9 values (mark 50%). This missed our marks. In clamped AlScN it's 6 times. Films switch by nuclei and moving walls.", "That slope's relative changes, against those of coercive fields: the changes are 39% off; 12 of 14 go the right way. This met our marks.", "Barriers have no measured values. Other dopants weren't checked, nor the effects of vacancies.", "VASP's r²SCAN+rVV10 differs by 1% on 6 barriers (of 228 meV per formula unit on average).", "In undoped crystals, on 24 barriers (of 409 meV per formula unit on average), the differences from the RPA are 3% for r²SCAN+rVV10, 4% for r²SCAN, 8% for PBEsol, 4% for LDA and 2% for HSE06.", "The free path is searched twice, the second time harder, and the lower sound one is kept. ", "Our DFT code warns that the Berry phases' mesh is coarse, but 2×2×4 k-points changed 7 polarisations by 0.2% at most.", "Another quasi-random arrangement of the dopants changed 12 uniform barriers by 4% on average, and 19 meV per formula unit at most."], "starting_state": {"r²SCAN+rVV10": {"a_A": 3.192, "c_A": 5.116, "c_over_a": 1.603, "mean_u": 0.383, "least_and_most_buckling_of_a_column_A": [0.22, 0.72], "volume_per_cation_site_A3": 22.57, "by_element": {"Al": {"coordination": 4.0, "bond_A": 1.899, "bader_charge_e": 2.49}, "Y": {"coordination": 4.0, "bond_A": 2.197, "bader_charge_e": 1.97}, "N": {"coordination": 3.7, "bond_A": 1.915, "bader_charge_e": -2.4}}, "mean_stress_in_the_plane_GPa": -3.7}, "gap_eV": {"r²SCAN+rVV10": 3.91, "HSE06": 4.68}}, "uniform_reversal": {"by the layered hexagonal structure": {"motion": "Each buckled layer flattens, and buckles the other way.", "barrier_meV_per_formula_unit": {"r²SCAN+rVV10": 466.0, "r²SCAN": 466.6, "PBEsol": 422.8, "LDA": 434.9, "HSE06": 456.6}, "polarisation_uC_per_cm2": {"r²SCAN+rVV10": 125.6, "r²SCAN": 125.3, "PBEsol": 124.6, "LDA": 126.5}, "steepest_slope_as_a_field_there_and_back_MV_per_cm": {"r²SCAN+rVV10": [38.6, 37.9], "r²SCAN": [38.8, 38.0], "PBEsol": [34.7, 34.2], "LDA": [35.9, 35.4]}, "reversed_state's_energy_meV_per_formula_unit": {"r²SCAN+rVV10": 6.4, "r²SCAN": 6.2, "PBEsol": 5.5, "LDA": 5.9}, "r²SCAN+rVV10": {"anions'_mean_travel_against_the_cations_A": 1.197, "effective_charge_of_an_anion_over_that_travel_e": -2.96, "images": {"charge_switched_uC_per_cm2": [0.0, 4.9, 16.4, 37.2, 63.9, 93.8, 125.6, 157.0, 186.9, 213.6, 234.5, 246.2, 251.2], "energy_meV_per_formula_unit": [0.0, 13.1, 63.5, 168.0, 306.7, 421.8, 466.0, 423.2, 310.9, 174.8, 70.7, 19.7, 6.4], "largest_force_left_eV_per_A": 0.07}}, "top": {"r²SCAN+rVV10": {"a_A": 3.192, "c_A": 4.758, "c_over_a": 1.491, "mean_u": 0.5, "least_and_most_buckling_of_a_column_A": [-0.02, 0.01], "volume_per_cation_site_A3": 20.99, "by_element": {"Al": {"coordination": 3.3, "bond_A": 1.817, "bader_charge_e": 2.51}, "Y": {"coordination": 4.2, "bond_A": 2.16, "bader_charge_e": 1.95}, "N": {"coordination": 3.0, "bond_A": 1.83, "bader_charge_e": -2.42}}, "mean_stress_in_the_plane_GPa": -30.0}, "gap_eV": {"r²SCAN+rVV10": 2.75, "HSE06": 3.43}}}}, "lowest_free_path_found": {"search": "PET-MAD relaxed 10 paths, towards 1 reversed state. The one that was kept, by its r²SCAN+rVV10 top, began as the route by the layered hexagonal structure, taken by single columns. It has 20 high summits in PET-MAD, of which r²SCAN+rVV10 refined 1.", "barrier_meV_per_formula_unit": {"r²SCAN+rVV10": 64.1, "r²SCAN": 61.1, "PBEsol": 61.8, "LDA": 64.4, "HSE06": 60.3}, "r²SCAN+rVV10": {"barrier_eV_per_cell": 3.08, "barrier_over_the_lowest_uniform_one": 0.14, "columns_at_the_top": {"under a fifth of the way": 6, "on their way": 1, "over four fifths of the way": 17}}, "top": {"r²SCAN+rVV10": {"a_A": 3.192, "c_A": 5.169, "c_over_a": 1.62, "mean_u": 0.5535, "least_and_most_buckling_of_a_column_A": [-0.74, 0.74], "volume_per_cation_site_A3": 22.8, "by_element": {"Al": {"coordination": 3.9, "bond_A": 1.891, "bader_charge_e": 2.49}, "Y": {"coordination": 4.0, "bond_A": 2.198, "bader_charge_e": 1.97}, "N": {"coordination": 3.6, "bond_A": 1.906, "bader_charge_e": -2.41}}, "mean_stress_in_the_plane_GPa": -5.0}, "gap_eV": {"r²SCAN+rVV10": 3.63, "HSE06": 4.36}}}, "changes": {"from": "AlN with Y on 16.7% of the cation sites, as a (0001) film at 0% biaxial strain", "the barrier to uniform reversal by the layered hexagonal structure, in meV per formula unit": {"r²SCAN+rVV10": 66.8, "r²SCAN": 64.5, "PBEsol": 67.5, "LDA": 70.6, "HSE06": 65.9, "methods_agree_on_the_sign": "yes"}, "the barrier on the lowest free path found, in meV per formula unit": {"r²SCAN+rVV10": 3.4, "r²SCAN": 4.7, "PBEsol": 0.5, "LDA": 0.1, "HSE06": 4.2, "methods_agree_on_the_sign": "too close to tell"}, "the polarisation that reverses by the layered hexagonal structure, in μC/cm²": {"r²SCAN+rVV10": 5.4, "r²SCAN": 5.2, "PBEsol": 5.6, "LDA": 5.8, "methods_agree_on_the_sign": "yes"}}, "r²SCAN+rVV10_structure_at_the_top_by_the_layered_hexagonal_structure": {"cell_A": [[9.575, 0.0, 0.0], [0.0, 11.056, 0.0], [0.0, 0.0, 9.517]], "fractional_positions": {"Al": "0.9958 0.0054 0.9615; 0.1595 0.2432 0.9645; 0.9973 0.1630 0.2231; 0.1735 0.4085 0.1889; 0.9924 0.9996 0.4818; 0.1526 0.2490 0.4745; 0.9914 0.1681 0.7206; 0.1632 0.4032 0.7431; 0.0080 0.5011 0.9454; 0.1561 0.7605 0.9665; 0.0041 0.6785 0.2004; 0.1617 0.9325 0.1920; 0.9988 0.5058 0.5042; 0.1518 0.7527 0.4684; 0.9916 0.6706 0.7422; 0.1568 0.9268 0.7450; 0.3310 0.0052 0.9679; 0.5032 0.2495 0.9836; 0.3275 0.1761 0.2033; 0.5146 0.3990 0.2152; 0.5073 0.2437 0.4561; 0.3283 0.1637 0.7359; 0.3391 0.4904 0.9649; 0.4910 0.7479 0.9618; 0.4929 0.9293 0.2247; 0.4980 0.7522 0.4813; 0.5004 0.9225 0.7164; 0.8339 0.2565 0.9716; 0.6720 0.1586 0.2395; 0.6708 0.9950 0.4748; 0.8343 0.2515 0.4765; 0.6718 0.1586 0.7030; 0.8423 0.4183 0.7235; 0.6753 0.5012 0.9716; 0.8328 0.7469 0.9646; 0.8416 0.9188 0.2391; 0.6785 0.5032 0.4721; 0.8359 0.7483 0.4839; 0.6723 0.6737 0.7238; 0.8368 0.9149 0.7077", "Y": "0.3223 0.0089 0.4706; 0.5221 0.4012 0.7215; 0.3106 0.6567 0.2156; 0.3283 0.4765 0.4627; 0.3203 0.6686 0.7191; 0.6701 0.9981 0.9710; 0.8654 0.4222 0.2285; 0.6606 0.6757 0.2217", "N": "0.9980 0.0054 0.2209; 0.1545 0.2472 0.1979; 0.9968 0.1619 0.4833; 0.1305 0.4028 0.4726; 0.9927 0.0056 0.7224; 0.1607 0.2400 0.7409; 0.9895 0.1681 0.9607; 0.1690 0.4110 0.9602; 0.0549 0.5273 0.2173; 0.1465 0.7757 0.1790; 0.9988 0.6646 0.4847; 0.1404 0.9085 0.4713; 0.0081 0.5013 0.7324; 0.1384 0.7684 0.7561; 0.9928 0.6629 0.9580; 0.1640 0.9331 0.9664; 0.3284 0.0117 0.2154; 0.5055 0.2355 0.2208; 0.3277 0.2038 0.4614; 0.5369 0.4026 0.4666; 0.3262 0.9995 0.7236; 0.5004 0.2138 0.7170; 0.3345 0.1709 0.9772; 0.5071 0.4134 0.9672; 0.3455 0.4613 0.2117; 0.4780 0.7736 0.2255; 0.3225 0.6801 0.4720; 0.5128 0.9133 0.4832; 0.3232 0.4777 0.7176; 0.5148 0.7589 0.7175; 0.3270 0.6581 0.9668; 0.4761 0.9081 0.9582; 0.6687 0.9940 0.2276; 0.8344 0.2348 0.2426; 0.6706 0.1593 0.4692; 0.8386 0.4213 0.4821; 0.6736 0.9965 0.7180; 0.8276 0.2546 0.7050; 0.6713 0.1871 0.9731; 0.8468 0.4183 0.9698; 0.6642 0.4878 0.1973; 0.8531 0.7589 0.2412; 0.6640 0.6655 0.4755; 0.8328 0.9148 0.4758; 0.6981 0.5164 0.7458; 0.8333 0.7530 0.7070; 0.6633 0.6730 0.9696; 0.8575 0.9023 0.9710"}}, "run_times": ["one route's r²SCAN+rVV10 relaxations and elastic bands in our DFT code, with starts and steps from PET-MAD (96 atoms): 875 s on 8 vCPUs (Intel Xeon).", "a search for paths with PET-MAD, and its r²SCAN+rVV10 saddles in our DFT code, 2 runs (96 atoms): 2,493 to 4,609 s each on 16 vCPUs (AMD EPYC, Intel Xeon).", "r²SCAN+rVV10 single points in our DFT code, with a search for lower electronic states and Bader charges (96 atoms): 432 s on 8 vCPUs (AMD EPYC).", "the phases, bands and saddle relaxed again in r²SCAN, in our DFT code, with steps from PET-MAD (96 atoms): 510 s on 8 vCPUs (AMD EPYC).", "r²SCAN single points in our DFT code, with a search for lower electronic states (96 atoms): 345 s on 8 vCPUs (Intel Xeon).", "the phases, bands and saddle relaxed again in PBEsol, in our DFT code, with steps from PET-MAD (96 atoms): 872 s on 8 vCPUs (Intel Xeon).", "PBEsol single points in our DFT code, with a search for lower electronic states (96 atoms): 119 s on 8 vCPUs (Intel Xeon).", "the phases, bands and saddle relaxed again in LDA, in our DFT code, with steps from PET-MAD (96 atoms): 429 s on 8 vCPUs (Intel Xeon).", "LDA single points in our DFT code, with a search for lower electronic states (96 atoms): 60 s on 8 vCPUs (Intel Xeon).", "HSE06 single points in our DFT code, with a search for lower electronic states (96 atoms): 24 s on one H100.", "r²SCAN+rVV10 single points in our DFT code, with a search for lower electronic states and Berry phases (96 atoms): 1,274 s on 8 vCPUs (Intel Xeon).", "r²SCAN single points in our DFT code, with a search for lower electronic states and Berry phases (96 atoms): 456 s on 8 vCPUs (Intel Xeon).", "PBEsol single points in our DFT code, with a search for lower electronic states and Berry phases (96 atoms): 98 s on 8 vCPUs (Intel Xeon).", "LDA single points in our DFT code, with a search for lower electronic states and Berry phases (96 atoms): 91 s on 8 vCPUs (Intel Xeon)."]}